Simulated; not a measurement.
{"material": "amorphous Si₄₁B₃₄Ca₂₅ oxide", "nominal_atomic_percent": {"B": 13.18, "Ca": 9.69, "O": 61.24, "Si": 15.89}, "how_its_cells_were_made": "The learned potential PET-MAD-S 1.6 cooled 6 melts of about 101 atoms (starting temperature 3900 to 4300 K) at 110 to 120 K/ps, with its pressure corrected to DFT's, to 45% of their starting temperature, and then to 300 K in a few ps. VASP, in r²SCAN+rVV10 without spin, then relaxed each glass's atoms and volume at 0 K. Springs kept the hot anions from pairing. So fast a quench leaves more disorder than a real glass has, and the composition may really crystallise or unmix.", "caution": "Some of these results are doubtful; see the notes after them.", "cell": "Number 4 of 6. One cell's values scatter about the glass's.", "atoms_in_the_cell": {"B": 14, "Ca": 10, "O": 63, "Si": 16}, "structure": {"method": "A learned potential's quench, last relaxed in r²SCAN+rVV10 by our DFT code.", "cubic_cell_side_angstrom": 11.056, "positions_angstrom": {"B": [[1.95, 10.9, 3.81], [0.6, 10.34, 7.86], [9.56, 10.93, 2.1], [10.6, 1.7, 6.06], [0.7, 0.92, 1.99], [5.71, 2.95, 4.73], [8.99, 1.06, 4.43], [3.81, 9.35, 1.71], [5.55, 10.69, 7.18], [2.97, 7.81, 10.99], [3.9, 6.05, 4.47], [5.65, 0.66, 3.93], [7.74, 2.59, 9.36], [9.35, 4.69, 1.71]], "Ca": [[10.81, 9.27, 5.4], [8.35, 10.34, 7.39], [1.59, 7.55, 3.21], [8.61, 4.29, 5.14], [3.58, 2.8, 10.23], [1.36, 5.01, 9.78], [3.62, 4.61, 7.21], [6.02, 7.4, 6.79], [7.49, 2.82, 2.28], [3.51, 3.59, 2.8]], "O": [[7.8, 6.28, 5.57], [1.79, 7.43, 10.4], [10.83, 2.04, 7.35], [6.32, 0.83, 7.18], [8.44, 7.42, 3.17], [6.1, 3.37, 6.0], [4.33, 6.2, 5.64], [5.71, 10.44, 4.4], [9.56, 0.83, 5.77], [4.39, 2.12, 1.13], [10.49, 9.75, 7.66], [0.38, 2.12, 1.44], [3.57, 4.94, 9.77], [9.39, 0.16, 3.53], [5.76, 3.7, 3.63], [0.26, 2.2, 5.0], [8.17, 10.11, 10.18], [8.18, 7.77, 0.44], [7.47, 2.96, 8.07], [10.54, 4.5, 1.02], [2.35, 1.56, 7.13], [9.13, 4.3, 2.96], [6.06, 0.87, 2.63], [8.7, 7.94, 8.93], [0.89, 0.23, 8.84], [3.4, 5.96, 3.31], [10.07, 6.18, 7.4], [1.52, 2.83, 9.28], [2.8, 0.27, 4.83], [10.93, 10.95, 1.76], [8.7, 0.86, 1.22], [2.86, 8.61, 1.06], [6.22, 9.56, 7.4], [1.58, 10.15, 6.84], [8.22, 5.06, 0.97], [0.63, 7.18, 5.42], [10.6, 6.44, 10.0], [2.6, 3.76, 5.18], [8.16, 2.1, 4.31], [4.28, 10.5, 1.17], [6.59, 9.03, 2.17], [8.35, 1.4, 9.6], [6.01, 5.58, 10.74], [7.34, 3.33, 10.45], [8.33, 5.41, 9.29], [8.56, 8.85, 5.49], [5.21, 1.64, 4.73], [6.34, 0.66, 0.07], [1.35, 9.71, 3.83], [1.03, 3.97, 3.2], [4.16, 8.89, 2.97], [6.24, 7.95, 4.5], [2.11, 4.04, 0.87], [4.79, 2.79, 8.25], [4.18, 7.41, 10.55], [5.19, 6.21, 8.3], [1.84, 0.81, 2.79], [0.28, 7.17, 1.51], [10.5, 8.88, 10.62], [9.09, 9.63, 1.81], [4.19, 10.73, 7.01], [1.57, 5.59, 7.53], [11.05, 4.64, 5.58]], "Si": [[4.73, 6.04, 9.8], [0.76, 3.67, 1.62], [7.95, 0.49, 10.9], [6.06, 2.45, 7.39], [2.78, 0.16, 6.43], [5.21, 0.77, 1.23], [8.1, 8.42, 1.94], [5.69, 9.08, 3.51], [0.26, 7.55, 0.0], [7.48, 4.96, 10.6], [0.42, 5.99, 6.49], [1.06, 3.64, 4.81], [7.91, 7.61, 4.71], [9.45, 6.49, 8.83], [8.92, 8.71, 10.37], [1.14, 1.72, 8.23]]}}, "density": {"method": "The volume that VASP's r²SCAN+rVV10 gave after the learned potential's quench.", "known_error": "It was 4% from the measured density (root mean square) in 45 oxide glasses and dense films.", "g_per_cm3": 2.47}, "thermal_conductivity": {"method": "Calculated by the harmonic theory of Allen and Feldman, in r²SCAN+rVV10 without spin, by our plane-wave PAW DFT code. That relaxed the cell's atoms again at its volume, to 0.003 eV/Å, and found its force constants by perturbation theory, at 500 eV and Γ. They were interpolated to 4×4×4 wavevectors, with the long-ranged forces of the Born charges. A mode's diffusivity sums its couplings to the others by the heat flux, and we gave that sum's delta function a Gaussian's standard deviation of 1.4 meV, which is four spacings of the lower half of the modes. The modes have Bose–Einstein statistics, and the structure is frozen at every temperature. Anharmonicity, the long free paths of sound waves, any electrons' heat and a film's interfaces are left out.", "known_error": "It usually reads low, and it failed its check on films. For about 55 bulk oxide glasses at room temperature, it gave a median 0.8 of the measured value, and 0.65 to 1.1 for eight in ten. About a quarter of those were measured as diffusivities, which we multiplied by our own heat capacities. For 19 oxide and nitride films the median was 0.8 too, but that range was 0.5 to 1.6, and it predicted the changes between one laboratory's films no better than assuming none. In–Zn and In–Ga–Zn oxides read 0.45 to 0.75, and no oxide of Hf or Zr could be checked. Other temperatures are nearly unchecked, and the cold values can be much lower still, as Si₃N₄'s was at 100 K.", "at_300_k_w_per_m_k": 0.697, "along_x_y_and_z_at_300_k_w_per_m_k": [0.735, 0.645, 0.71], "by_temperature_w_per_m_k": {"100 K": 0.391, "150 K": 0.515, "200 K": 0.596, "250 K": 0.654, "300 K": 0.697, "400 K": 0.757, "500 K": 0.796, "600 K": 0.823}}, "dielectric_response": {"method": "Perturbation theory in r²SCAN+rVV10 by our DFT code, on a shifted 2×2×2 mesh, with the ions' part from the harmonic modes at Γ. One soft mode can dominate that part in a cell.", "known_error": "These weren't themselves checked against measurements. In 356 oxide cells both constants were a median 2% above those of a method in VASP, whose static constant erred by about 25% against measured oxides. That one was 1.6 to 1.8 times too high for five of nine films with much La or Zr, and only 0.4 to 0.6 of the four highest measured constants, those of Nb₂O₅, SrTa₂O₆, LaLuO₃ and a bismuth borate.", "electronic_dielectric_constant": 2.45, "static_dielectric_constant": 6.26, "mean_born_charges_e": {"B": 2.14, "Ca": 2.36, "O": -1.65, "Si": 3.16}}, "notes_on_the_results": {"caution": ["In this cell, as last relaxed in r²SCAN+rVV10 by our DFT code, boron has only two neighbours within 2 Å at 1 of 14 sites. The learned potential's fast quench often leaves such atoms, which a real glass needn't have. In r²SCAN+rVV10, cells with them typically have a harmonic mode at 1,800 to 2,100 cm⁻¹, which cells without them lack."]}, "run_times": ["r²SCAN+rVV10 relaxation, perturbation theory with a field and Allen–Feldman sums in our DFT code (103 atoms): 473 s on 16 vCPUs (AMD EPYC)."]}